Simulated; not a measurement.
{"material": "MoIr₃ on Cd₂SeTe(001)", "family": "metallic compounds on III–V and II–VI semiconductors", "design": {"semiconductor": "Cd2SeTe", "face": "(001)", "contact": "MoIr3"}, "name": "MoIr₃ on Cd₂SeTe(001)", "semiconductor": "Cd2SeTe", "semiconductor_face": "(001)", "contact": "MoIr3", "contact_structure": "relaxed from COD 1523680", "contact_space_group": "P6_3/mmc", "spin": "none, so any magnetic order is left out", "terminating_element": null, "segregated_element": null, "method": "Periodic cells of alternating semiconductor and contact, each with two interfaces and its own orientation of the contact, which takes the strain. The learned potential PET-MAD chose each cell's endings and arrangement. Our DFT code then relaxed all but the semiconductor's middle in r²SCAN (PAW, 480 eV). A barrier joins r²SCAN's Fermi level to the bulk's HSE06 band edges through the electrostatic potential in that middle, with spin–orbit coupling in the valence edge. It and the interface energy are means of the cell's two interfaces. The interface energy is against the bulk semiconductor and the strained contact, whose strain energy is the learned potential's, at the chemical potentials given, which are in the middle of any range that is left free, and against the pure element for any added atoms. That with no reservoir has each cell at the potentials that favour it least, of those that the two crystals allow with the difference between the two mixed elements held as given. A relaxation has settled once its forces are under 0.12 eV/Å and the next step promises under 0.03 eV, or once they are under 0.35 eV/Å and two steps have gained under 0.03 eV.", "check_against_measurements": {"summary": "This method failed its comparison with measurements on such contacts. Against 47 published barriers of cleanly laid contacts on III–V crystals, nearly all pure metals and two on an antimony-covered face, it was 0.30 eV off (root mean square), and 0.19 eV too low on average. The difference between two contacts on one crystal was 0.22 eV off, which is worse than the 0.17 eV of predicting none, though the difference between two semiconductors under one metal did beat that. These compounds, the ordered alloys and interface energies are unchecked. So these values are this method's, and aren't known to be a real contact's.", "properties": {}}, "notes": ["every interface is clean and at 0 K; the search lets the outer 3 to 4 Å of each crystal mix, which for a reactive metal can take up most or all of the contact, as that may be only 11 Å thick", "the search is short and can miss the lowest arrangement, and the barriers have no image lowering or band bending", "the k-mesh is shifted to leave out the zone's centre, so states at a band's very edge aren't sampled; a negative barrier means that the Fermi level lies in the band, and its size is rough", "VASP supplied the band edges' small steps from the k-mesh to the true extrema, and the spin–orbit shift", "the two mixed elements' chemical potentials differ as the energies of formation of CdSe and CdTe do, or as nearly as the contact allows", "Cd₂SeTe is an ordered crystal, which stands for the alloy with equal parts", "a parent compound's calculated gap is 0.2 to 0.4 eV too narrow, so this crystal's is probably narrower than the real alloy's", "the comparison with measurements above has no II–VI crystal; in a separate one, electron barriers on ZnS, ZnTe and CdTe were nearly 0.4 eV too low"], "caution": "Some of these results are doubtful; see the notes after them.", "electron_barrier_eV": 0.38, "hole_barrier_eV": 0.71, "hse06_band_gap_eV": 1.1, "interface_energy_J_per_m2": 1.75, "interface_energy_with_no_reservoir_J_per_m2": 2.08, "values_are": "means over the cells", "cells_without_a_result": 0, "barrier_standard_error_eV": 0.1, "barrier_standard_error_is": "from the 0.14 eV by which such a contact's cells usually scatter", "chemical_potentials_against_the_elements_eV": {"Cd": -0.55, "Se": -0.95, "Te": -0.55, "Mo": -0.72, "Ir": -0.24}, "cells": [{"contact_face": "(11-21)", "contact_strains_percent": [5.6, -2.9], "area_angstrom2": 101.3, "formula": "Cd40Ir72Mo23Se20Te25", "electron_barrier_eV": 0.33, "hole_barrier_eV": 0.76, "interface_energy_J_per_m2": 1.83, "rough_electron_barriers_at_the_semiconductors_upper_and_lower_faces_from_the_field_in_its_middle_eV": [0.43, 0.24], "depth_of_the_deepest_atom_whose_bonding_differs_from_the_bulks_angstrom": 4.9, "k_mesh": [4, 4, 1], "largest_force_eV_per_angstrom": 0.188, "relaxation_settled": true, "thickest_mixed_layer_angstrom": 0.0, "contact_atoms": 95, "contact_atoms_over_3.6_angstrom_from_the_semiconductors": 63, "structure_from_the_learned_potential": {"lattice_angstrom": [[-9.0, 4.501, 0.0], [-4.5, -9.002, 0.0], [-0.064, -2.862, 40.348]], "species": ["Ir", "Ir", "Ir", "Ir", "Mo", "Mo", "Ir", "Ir", "Ir", "Ir", "Ir", "Ir", "Mo", "Ir", "Ir", "Mo", "Ir", "Mo", "Ir", "Ir", "Mo", "Ir", "Ir", "Ir", "Te", "Te", "Te", "Te", "Cd", "Te", "Cd", "Cd", "Cd", "Cd", "Se", "Se", "Se", "Se", "Se", "Cd", "Cd", "Cd", "Cd", "Cd", "Te", "Te", "Te", "Te", "Te", "Cd", "Cd", "Cd", "Cd", "Cd", "Se", "Se", "Se", "Se", "Se", "Cd", "Cd", "Cd", "Cd", "Cd", "Te", "Te", "Te", "Te", "Te", "Cd", "Cd", "Cd", "Cd", "Cd", "Se", "Se", "Se", "Se", "Se", "Cd", "Cd", "Cd", "Cd", "Cd", "Te", "Te", "Te", "Te", "Te", "Cd", "Cd", "Cd", "Cd", "Cd", "Cd", "Se", "Se", "Se", "Se", "Se", "Cd", "Te", "Cd", "Cd", "Cd", "Te", "Te", "Te", "Te", "Mo", "Ir", "Ir", "Ir", "Ir", "Ir", "Ir", "Ir", "Mo", "Mo", "Ir", "Ir", "Ir", "Ir", "Ir", "Ir", "Mo", "Mo", "Ir", "Ir", "Ir", "Ir", "Ir", "Ir", "Ir", "Ir", "Ir", "Mo", "Mo", "Ir", "Ir", "Ir", "Ir", "Ir", "Ir", "Mo", "Mo", "Ir", "Ir", "Ir", "Ir", "Ir", "Ir", "Mo", "Mo", "Ir", "Ir", "Ir", "Ir", "Ir", "Ir", "Mo", "Mo", "Ir", "Ir", "Ir", "Ir", "Ir", "Ir", "Mo", "Mo", "Ir", "Ir", "Ir", "Ir", "Ir", "Ir", "Mo", "Mo", "Ir", "Ir"], "cartesian_positions_angstrom": [[-3.006, -2.403, -14.509], [-7.483, -0.204, -14.545], [-7.843, -2.837, -14.486], [-1.042, -0.593, -14.481], [-3.353, -5.051, -14.452], [-5.596, 1.681, -14.425], [-5.196, -6.95, -14.472], [-9.741, -4.701, -14.391], [-2.939, 1.13, -13.316], [-4.885, -0.654, -13.314], [-7.523, 3.45, -13.259], [-9.707, -1.102, -13.297], [-7.204, -5.124, -13.257], [-5.345, -3.308, -13.242], [-11.64, -2.908, -13.265], [-9.419, 1.479, -13.304], [-2.717, -3.866, -12.279], [-7.186, -1.546, -12.289], [-6.91, 0.998, -12.268], [-2.268, -1.242, -12.225], [-4.985, -8.345, -12.228], [-4.679, -5.675, -12.124], [-9.045, -3.459, -12.136], [-9.408, -6.158, -12.089], [-4.392, -2.122, -10.952], [-6.946, -6.728, -10.937], [-8.854, 2.689, -10.919], [-12.123, -2.644, -10.607], [-10.241, -0.064, -10.156], [-8.261, -1.991, -9.925], [-5.594, 1.098, -9.902], [-9.341, -4.778, -9.662], [-4.774, -4.669, -9.366], [-4.577, -8.842, -8.571], [-11.14, -4.528, -7.709], [-11.542, -0.0, -7.821], [-6.966, -4.575, -7.869], [-6.692, 0.094, -7.794], [-2.466, -0.005, -7.827], [-6.75, 2.25, -6.324], [-11.251, -2.25, -6.324], [-6.75, -6.751, -6.324], [-6.75, -2.25, -6.324], [-2.25, -2.25, -6.324], [-4.5, 2.25, -4.631], [-9.0, -2.25, -4.631], [-4.5, -6.751, -4.631], [-4.5, -2.25, -4.631], [-9.0, 2.25, -4.631], [-9.0, -4.501, -2.94], [-9.0, 0.0, -2.94], [-4.5, -4.501, -2.94], [-4.5, 0.0, -2.94], [0.0, 0.0, -2.94], [-11.251, -4.501, -1.47], [-11.251, 0.0, -1.47], [-6.75, -4.501, -1.47], [-6.75, 0.0, -1.47], [-2.25, 0.0, -1.47], [-6.75, 2.25, 0.0], [-11.251, -2.25, 0.0], [-6.75, -6.751, 0.0], [-6.75, -2.25, 0.0], [-2.25, -2.25, 0.0], [-4.5, 2.25, 1.693], [-9.0, -2.25, 1.693], [-4.5, -6.751, 1.693], [-4.5, -2.25, 1.693], [-9.0, 2.25, 1.693], [-9.0, -4.501, 3.384], [-9.0, 0.0, 3.384], [-4.5, -4.501, 3.384], [-4.5, 0.0, 3.384], [0.0, 0.0, 3.384], [-11.251, -4.501, 4.854], [-11.251, 0.0, 4.854], [-6.75, -4.501, 4.854], [-6.75, 0.0, 4.854], [-2.25, 0.0, 4.854], [-6.75, 2.25, 6.324], [-11.251, -2.25, 6.324], [-6.75, -6.751, 6.324], [-6.75, -2.25, 6.324], [-2.25, -2.25, 6.324], [-4.532, 2.355, 7.952], [-8.981, -2.295, 8.039], [-4.481, -6.756, 7.95], [-4.501, -2.197, 8.131], [-9.007, 2.237, 8.04], [-4.742, -4.564, 9.678], [-8.846, -0.061, 9.715], [-13.374, -4.456, 9.706], [-4.569, 0.22, 9.731], [-9.184, -4.505, 9.84], [-2.43, -2.265, 10.937], [-2.224, 0.22, 11.035], [-11.189, -0.277, 11.131], [-6.898, -5.184, 11.0], [-6.756, 0.377, 11.314], [-11.329, -4.277, 11.339], [-7.07, 2.634, 12.906], [-4.589, -2.309, 13.213], [-6.826, -4.176, 13.324], [-10.636, -0.098, 13.73], [-6.715, -0.432, 13.896], [-1.04, -1.283, 14.027], [-3.967, 1.519, 14.108], [-4.048, -6.913, 14.301], [-9.408, -3.518, 14.428], [-3.549, -0.958, 15.41], [-8.215, 1.501, 15.376], [-6.176, -8.002, 15.422], [-3.883, -3.502, 15.45], [-8.779, -1.2, 15.448], [-10.681, -5.614, 15.474], [-5.85, -5.344, 15.531], [-5.552, 0.927, 16.388], [-8.188, -6.153, 16.518], [-10.442, 0.511, 16.563], [-7.773, -3.564, 16.56], [-5.855, -1.725, 16.55], [-12.62, -3.966, 16.595], [-3.31, -5.803, 16.607], [-1.093, -1.311, 16.647], [-7.81, 0.012, 17.64], [-7.439, 2.673, 17.641], [-5.234, -4.124, 17.679], [-3.052, 0.44, 17.689], [-3.376, -2.212, 17.737], [-10.072, -4.457, 17.77], [-5.586, -6.785, 17.776], [-9.807, -1.822, 17.776], [-0.405, -0.111, 18.909], [-7.204, -2.342, 18.878], [-7.529, -4.975, 18.873], [-9.759, 1.765, 18.88], [-12.066, -2.715, 18.875], [-5.343, -0.465, 18.813], [-2.663, -4.578, 18.92], [-4.921, 2.149, 18.844], [-2.724, -0.955, 20.038], [-9.471, -3.215, 20.071], [-11.366, -5.075, 20.059], [-4.633, -2.807, 20.063], [-6.84, -7.34, 20.069], [-9.079, -0.6, 20.024], [-4.975, -5.453, 20.062], [-7.217, 1.286, 20.029], [-2.039, -3.317, 21.217], [-8.798, -5.599, 21.187], [-4.65, 0.78, 21.207], [-11.389, -1.456, 21.233], [-9.17, 3.056, 21.226], [-6.93, -3.699, 21.206], [-4.294, -7.819, 21.233], [-6.545, -1.071, 21.206], [-4.343, -4.198, 22.383], [-6.586, 2.55, 22.39], [-8.482, 0.697, 22.384], [-6.242, -6.067, 22.391], [-3.957, -1.568, 22.373], [-10.71, -3.827, 22.385], [-2.092, 0.303, 22.407], [-8.834, -1.934, 22.402], [-3.662, -6.568, 23.554], [-5.913, 0.176, 23.555], [-6.258, -2.461, 23.526], [-13.014, -4.702, 23.543], [-10.786, -0.187, 23.527], [-8.554, -6.951, 23.537], [-1.399, -2.061, 23.559], [-8.167, -4.326, 23.521], [-5.956, -7.428, 24.74], [-8.22, -0.668, 24.728], [-10.114, -2.552, 24.717], [-3.358, -0.276, 24.766], [-5.562, -4.798, 24.736], [-7.82, 1.958, 24.756], [-3.707, -2.909, 24.706], [-10.447, -5.196, 24.73]]}, "structure_relaxed_in_r2scan": {"lattice_angstrom": [[-9.0, 4.501, 0.0], [-4.5, -9.002, 0.0], [-0.045, -2.838, 40.329]], "species": ["Ir", "Ir", "Ir", "Ir", "Mo", "Mo", "Ir", "Ir", "Ir", "Ir", "Ir", "Ir", "Mo", "Ir", "Ir", "Mo", "Ir", "Mo", "Ir", "Ir", "Mo", "Ir", "Ir", "Ir", "Te", "Te", "Te", "Te", "Cd", "Te", "Cd", "Cd", "Cd", "Cd", "Se", "Se", "Se", "Se", "Se", "Cd", "Cd", "Cd", "Cd", "Cd", "Te", "Te", "Te", "Te", "Te", "Cd", "Cd", "Cd", "Cd", "Cd", "Se", "Se", "Se", "Se", "Se", "Cd", "Cd", "Cd", "Cd", "Cd", "Te", "Te", "Te", "Te", "Te", "Cd", "Cd", "Cd", "Cd", "Cd", "Se", "Se", "Se", "Se", "Se", "Cd", "Cd", "Cd", "Cd", "Cd", "Te", "Te", "Te", "Te", "Te", "Cd", "Cd", "Cd", "Cd", "Cd", "Cd", "Se", "Se", "Se", "Se", "Se", "Cd", "Te", "Cd", "Cd", "Cd", "Te", "Te", "Te", "Te", "Mo", "Ir", "Ir", "Ir", "Ir", "Ir", "Ir", "Ir", "Mo", "Mo", "Ir", "Ir", "Ir", "Ir", "Ir", "Ir", "Mo", "Mo", "Ir", "Ir", "Ir", "Ir", "Ir", "Ir", "Ir", "Ir", "Ir", "Mo", "Mo", "Ir", "Ir", "Ir", "Ir", "Ir", "Ir", "Mo", "Mo", "Ir", "Ir", "Ir", "Ir", "Ir", "Ir", "Mo", "Mo", "Ir", "Ir", "Ir", "Ir", "Ir", "Ir", "Mo", "Mo", "Ir", "Ir", "Ir", "Ir", "Ir", "Ir", "Mo", "Mo", "Ir", "Ir", "Ir", "Ir", "Ir", "Ir", "Mo", "Mo", "Ir", "Ir"], "cartesian_positions_angstrom": [[-3.016, -2.397, -14.51], [-7.492, -0.199, -14.535], [-7.872, -2.819, -14.463], [-1.062, -0.565, -14.504], [-3.359, -5.053, -14.456], [-5.607, 1.698, -14.406], [-5.21, -6.947, -14.483], [-9.76, -4.69, -14.387], [-2.93, 1.129, -13.335], [-4.922, -0.634, -13.327], [-7.533, 3.465, -13.288], [-9.724, -1.074, -13.333], [-7.228, -5.116, -13.254], [-5.313, -3.304, -13.279], [-11.668, -2.875, -13.296], [-9.435, 1.493, -13.318], [-2.721, -3.847, -12.279], [-7.201, -1.525, -12.268], [-6.931, 1.014, -12.272], [-2.253, -1.236, -12.218], [-4.988, -8.347, -12.229], [-4.668, -5.685, -12.156], [-9.047, -3.428, -12.158], [-9.445, -6.109, -12.102], [-4.44, -2.132, -10.997], [-6.948, -6.768, -10.968], [-8.846, 2.686, -10.94], [-12.102, -2.672, -10.644], [-10.245, -0.099, -10.164], [-8.26, -2.028, -9.895], [-5.625, 1.148, -9.909], [-9.248, -4.818, -9.638], [-4.752, -4.699, -9.409], [-4.585, -8.908, -8.536], [-11.139, -4.518, -7.714], [-11.544, 0.01, -7.804], [-6.92, -4.58, -7.859], [-6.673, 0.094, -7.791], [-2.481, -0.007, -7.816], [-6.75, 2.25, -6.324], [-11.251, -2.25, -6.324], [-6.75, -6.751, -6.324], [-6.75, -2.25, -6.324], [-2.25, -2.25, -6.324], [-4.5, 2.25, -4.631], [-9.0, -2.25, -4.631], [-4.5, -6.751, -4.631], [-4.5, -2.25, -4.631], [-9.0, 2.25, -4.631], [-9.0, -4.501, -2.94], [-9.0, 0.0, -2.94], [-4.5, -4.501, -2.94], [-4.5, 0.0, -2.94], [0.0, 0.0, -2.94], [-11.251, -4.501, -1.47], [-11.251, 0.0, -1.47], [-6.75, -4.501, -1.47], [-6.75, 0.0, -1.47], [-2.25, 0.0, -1.47], [-6.75, 2.25, 0.0], [-11.251, -2.25, 0.0], [-6.75, -6.751, 0.0], [-6.75, -2.25, 0.0], [-2.25, -2.25, 0.0], [-4.5, 2.25, 1.693], [-9.0, -2.25, 1.693], [-4.5, -6.751, 1.693], [-4.5, -2.25, 1.693], [-9.0, 2.25, 1.693], [-9.0, -4.501, 3.384], [-9.0, 0.0, 3.384], [-4.5, -4.501, 3.384], [-4.5, 0.0, 3.384], [0.0, 0.0, 3.384], [-11.251, -4.501, 4.854], [-11.251, 0.0, 4.854], [-6.75, -4.501, 4.854], [-6.75, 0.0, 4.854], [-2.25, 0.0, 4.854], [-6.75, 2.25, 6.324], [-11.251, -2.25, 6.324], [-6.75, -6.751, 6.324], [-6.75, -2.25, 6.324], [-2.25, -2.25, 6.324], [-4.53, 2.368, 7.94], [-8.98, -2.275, 8.036], [-4.478, -6.756, 7.941], [-4.497, -2.178, 8.127], [-9.005, 2.245, 8.03], [-4.703, -4.555, 9.653], [-8.841, -0.041, 9.717], [-13.401, -4.454, 9.698], [-4.546, 0.244, 9.729], [-9.205, -4.486, 9.826], [-2.475, -2.28, 10.987], [-2.225, 0.208, 11.04], [-11.156, -0.292, 11.148], [-6.884, -5.202, 10.909], [-6.746, 0.48, 11.281], [-11.347, -4.222, 11.318], [-7.092, 2.725, 12.934], [-4.6, -2.302, 13.253], [-6.723, -4.313, 13.262], [-10.567, -0.128, 13.75], [-6.806, -0.469, 13.791], [-1.069, -1.267, 14.036], [-4.088, 1.543, 14.176], [-4.056, -6.897, 14.349], [-9.276, -3.552, 14.422], [-3.533, -0.967, 15.446], [-8.179, 1.442, 15.424], [-6.223, -8.005, 15.474], [-3.899, -3.519, 15.493], [-8.713, -1.241, 15.505], [-10.647, -5.642, 15.487], [-5.868, -5.369, 15.572], [-5.563, 0.901, 16.449], [-8.159, -6.203, 16.584], [-10.456, 0.484, 16.531], [-7.776, -3.613, 16.626], [-5.881, -1.752, 16.58], [-12.629, -4.012, 16.623], [-3.361, -5.83, 16.65], [-1.089, -1.349, 16.648], [-7.805, -0.006, 17.683], [-7.451, 2.66, 17.645], [-5.243, -4.119, 17.696], [-3.04, 0.392, 17.741], [-3.363, -2.226, 17.765], [-10.104, -4.472, 17.801], [-5.617, -6.79, 17.815], [-9.807, -1.822, 17.803], [-0.432, -0.133, 18.927], [-7.233, -2.347, 18.918], [-7.55, -4.989, 18.908], [-9.773, 1.752, 18.889], [-12.053, -2.746, 18.866], [-5.347, -0.477, 18.827], [-2.668, -4.591, 18.929], [-4.946, 2.141, 18.879], [-2.734, -0.968, 20.067], [-9.483, -3.225, 20.097], [-11.361, -5.093, 20.073], [-4.648, -2.807, 20.07], [-6.857, -7.335, 20.072], [-9.1, -0.592, 20.024], [-4.974, -5.45, 20.081], [-7.224, 1.285, 20.046], [-2.036, -3.319, 21.225], [-8.794, -5.591, 21.215], [-4.647, 0.784, 21.222], [-11.396, -1.457, 21.23], [-9.161, 3.053, 21.212], [-6.917, -3.695, 21.215], [-4.3, -7.817, 21.222], [-6.548, -1.065, 21.216], [-4.339, -4.193, 22.376], [-6.586, 2.55, 22.387], [-8.493, 0.698, 22.378], [-6.255, -6.055, 22.39], [-3.97, -1.553, 22.378], [-10.725, -3.818, 22.378], [-2.094, 0.314, 22.399], [-8.831, -1.935, 22.396], [-3.665, -6.558, 23.532], [-5.913, 0.191, 23.546], [-6.25, -2.445, 23.525], [-13.008, -4.695, 23.527], [-10.775, -0.189, 23.526], [-8.545, -6.942, 23.55], [-1.41, -2.039, 23.53], [-8.153, -4.307, 23.52], [-5.948, -7.414, 24.714], [-8.206, -0.652, 24.704], [-10.101, -2.528, 24.692], [-3.344, -0.257, 24.744], [-5.566, -4.78, 24.724], [-7.815, 1.972, 24.73], [-3.709, -2.88, 24.674], [-10.439, -5.176, 24.697]]}}, {"contact_face": "(11-20)", "contact_strains_percent": [2.5, -5.5], "area_angstrom2": 81.0, "formula": "Cd32Ir55Mo16Se16Te20", "electron_barrier_eV": 0.43, "hole_barrier_eV": 0.66, "interface_energy_J_per_m2": 1.66, "rough_electron_barriers_at_the_semiconductors_upper_and_lower_faces_from_the_field_in_its_middle_eV": [0.31, 0.56], "depth_of_the_deepest_atom_whose_bonding_differs_from_the_bulks_angstrom": 4.9, "k_mesh": [4, 4, 1], "largest_force_eV_per_angstrom": 0.141, "relaxation_settled": true, "thickest_mixed_layer_angstrom": 0.0, "contact_atoms": 71, "contact_atoms_over_3.6_angstrom_from_the_semiconductors": 43, "structure_from_the_learned_potential": {"lattice_angstrom": [[9.0, 0.0, 0.0], [0.0, 9.002, 0.0], [-3.023, 1.902, 38.355]], "species": ["Ir", "Ir", "Ir", "Ir", "Ir", "Ir", "Ir", "Ir", "Mo", "Ir", "Ir", "Mo", "Mo", "Ir", "Ir", "Mo", "Ir", "Ir", "Ir", "Ir", "Ir", "Ir", "Ir", "Te", "Te", "Te", "Te", "Cd", "Cd", "Cd", "Cd", "Se", "Se", "Se", "Se", "Cd", "Cd", "Cd", "Cd", "Te", "Te", "Te", "Te", "Cd", "Cd", "Cd", "Cd", "Se", "Se", "Se", "Se", "Cd", "Cd", "Cd", "Cd", "Te", "Te", "Te", "Te", "Cd", "Cd", "Cd", "Cd", "Se", "Se", "Se", "Se", "Cd", "Cd", "Cd", "Cd", "Te", "Te", "Te", "Te", "Cd", "Cd", "Cd", "Cd", "Se", "Se", "Se", "Se", "Cd", "Cd", "Cd", "Cd", "Te", "Te", "Te", "Te", "Ir", "Ir", "Ir", "Ir", "Ir", "Ir", "Ir", "Ir", "Mo", "Mo", "Mo", "Ir", "Ir", "Ir", "Mo", "Ir", "Ir", "Ir", "Ir", "Ir", "Ir", "Ir", "Ir", "Ir", "Ir", "Ir", "Mo", "Mo", "Ir", "Ir", "Mo", "Mo", "Ir", "Ir", "Ir", "Ir", "Ir", "Ir", "Ir", "Ir", "Ir", "Ir", "Mo", "Mo", "Ir", "Ir", "Mo", "Mo"], "cartesian_positions_angstrom": [[2.837, 1.392, -14.701], [0.592, 8.88, -14.684], [5.065, 4.39, -14.679], [0.595, 4.389, -14.678], [7.323, 1.392, -14.675], [7.331, 5.887, -14.672], [5.078, 8.886, -14.647], [2.84, 5.881, -14.625], [0.521, 2.114, -13.342], [7.314, 3.656, -13.301], [0.585, 6.64, -13.292], [2.861, 8.157, -13.254], [5.114, 2.152, -13.245], [5.091, 6.611, -13.245], [2.854, 3.596, -13.216], [7.36, 8.164, -13.191], [0.541, 4.323, -11.929], [5.018, 8.918, -11.93], [0.723, 8.934, -11.909], [7.359, 5.909, -11.884], [7.393, 1.418, -11.878], [5.072, 4.337, -11.875], [2.807, 5.916, -11.845], [1.921, 2.314, -10.984], [5.318, 2.05, -10.365], [0.616, 6.477, -10.35], [5.877, 7.143, -10.185], [3.008, 8.399, -10.156], [7.767, 3.774, -9.953], [8.593, 0.4, -9.403], [4.025, 4.863, -9.327], [6.633, 9.019, -7.73], [6.476, 4.456, -7.796], [1.97, -0.006, -7.843], [2.007, 4.507, -7.765], [6.75, 6.751, -6.324], [6.75, 2.25, -6.324], [2.25, 6.751, -6.324], [2.25, 2.25, -6.324], [0.0, 6.751, -4.631], [0.0, 2.25, -4.631], [4.5, 6.751, -4.631], [4.5, 2.25, -4.631], [0.0, 0.0, -2.94], [0.0, 4.501, -2.94], [4.5, 0.0, -2.94], [4.5, 4.501, -2.94], [6.75, 9.002, -1.47], [6.75, 4.501, -1.47], [2.25, 0.0, -1.47], [2.25, 4.501, -1.47], [6.75, 6.751, 0.0], [6.75, 2.25, 0.0], [2.25, 6.751, 0.0], [2.25, 2.25, 0.0], [0.0, 6.751, 1.693], [0.0, 2.25, 1.693], [4.5, 6.751, 1.693], [4.5, 2.25, 1.693], [0.0, 0.0, 3.384], [0.0, 4.501, 3.384], [4.5, 0.0, 3.384], [4.5, 4.501, 3.384], [6.75, 9.002, 4.854], [6.75, 4.501, 4.854], [2.25, 0.0, 4.854], [2.25, 4.501, 4.854], [6.75, 6.751, 6.324], [6.75, 2.25, 6.324], [2.25, 6.751, 6.324], [2.25, 2.25, 6.324], [-0.003, 6.711, 8.01], [0.004, 2.204, 8.024], [4.505, 6.691, 8.023], [4.497, 2.214, 8.014], [0.062, 8.926, 9.717], [4.504, 8.938, 9.693], [8.976, 4.445, 9.71], [4.543, 4.42, 9.741], [2.248, 4.786, 11.155], [6.772, 0.227, 11.153], [2.287, 0.159, 11.159], [6.766, 4.631, 11.179], [6.964, 2.584, 12.721], [2.375, 7.157, 12.769], [2.137, 3.726, 13.488], [6.636, 8.244, 13.523], [0.373, 0.847, 13.765], [4.783, 5.46, 13.807], [4.223, 1.088, 13.848], [8.697, 5.6, 13.85], [6.513, 1.784, 15.31], [2.009, 6.246, 15.327], [8.791, 3.303, 15.321], [4.288, 7.79, 15.332], [2.112, 1.781, 15.377], [8.775, 7.864, 15.369], [4.307, 3.372, 15.383], [6.622, 6.252, 15.403], [2.057, 8.506, 16.68], [6.558, 8.552, 16.7], [4.298, 5.547, 16.743], [8.804, 1.074, 16.76], [6.56, 4.002, 16.756], [2.057, 4.02, 16.769], [8.834, 5.507, 16.758], [4.316, 1.048, 16.776], [8.808, 7.784, 18.124], [6.561, 6.278, 18.126], [2.061, 1.781, 18.15], [4.305, 7.791, 18.137], [8.808, 3.283, 18.149], [4.315, 3.28, 18.153], [6.561, 1.783, 18.163], [2.062, 6.277, 18.156], [8.807, 5.558, 19.52], [4.313, 5.558, 19.51], [8.813, 1.023, 19.495], [4.307, 1.03, 19.51], [2.056, 8.514, 19.501], [6.56, 8.509, 19.499], [2.06, 4.038, 19.5], [6.555, 4.04, 19.49], [8.81, 7.79, 20.912], [4.31, 7.795, 20.913], [2.059, 6.284, 20.922], [6.558, 6.284, 20.918], [2.059, 1.774, 20.912], [6.559, 1.773, 20.912], [8.81, 3.28, 20.896], [4.305, 3.291, 20.906], [8.816, 1.038, 22.326], [4.304, 1.055, 22.325], [8.808, 5.53, 22.318], [4.308, 5.541, 22.33], [2.056, 4.016, 22.305], [6.559, 4.018, 22.296], [2.062, 8.54, 22.344], [6.558, 8.536, 22.32]]}, "structure_relaxed_in_r2scan": {"lattice_angstrom": [[9.0, 0.0, 0.0], [0.0, 9.002, 0.0], [-2.96, 1.821, 38.384]], "species": ["Ir", "Ir", "Ir", "Ir", "Ir", "Ir", "Ir", "Ir", "Mo", "Ir", "Ir", "Mo", "Mo", "Ir", "Ir", "Mo", "Ir", "Ir", "Ir", "Ir", "Ir", "Ir", "Ir", "Te", "Te", "Te", "Te", "Cd", "Cd", "Cd", "Cd", "Se", "Se", "Se", "Se", "Cd", "Cd", "Cd", "Cd", "Te", "Te", "Te", "Te", "Cd", "Cd", "Cd", "Cd", "Se", "Se", "Se", "Se", "Cd", "Cd", "Cd", "Cd", "Te", "Te", "Te", "Te", "Cd", "Cd", "Cd", "Cd", "Se", "Se", "Se", "Se", "Cd", "Cd", "Cd", "Cd", "Te", "Te", "Te", "Te", "Cd", "Cd", "Cd", "Cd", "Se", "Se", "Se", "Se", "Cd", "Cd", "Cd", "Cd", "Te", "Te", "Te", "Te", "Ir", "Ir", "Ir", "Ir", "Ir", "Ir", "Ir", "Ir", "Mo", "Mo", "Mo", "Ir", "Ir", "Ir", "Mo", "Ir", "Ir", "Ir", "Ir", "Ir", "Ir", "Ir", "Ir", "Ir", "Ir", "Ir", "Mo", "Mo", "Ir", "Ir", "Mo", "Mo", "Ir", "Ir", "Ir", "Ir", "Ir", "Ir", "Ir", "Ir", "Ir", "Ir", "Mo", "Mo", "Ir", "Ir", "Mo", "Mo"], "cartesian_positions_angstrom": [[2.86, 1.479, -14.71], [0.61, 8.969, -14.69], [5.079, 4.465, -14.664], [0.607, 4.467, -14.683], [7.337, 1.487, -14.685], [7.351, 5.977, -14.671], [5.102, 8.971, -14.66], [2.853, 5.969, -14.605], [0.549, 2.199, -13.327], [7.336, 3.767, -13.288], [0.592, 6.722, -13.315], [2.878, 8.275, -13.261], [5.148, 2.221, -13.258], [5.11, 6.704, -13.265], [2.863, 3.683, -13.191], [7.385, 8.29, -13.174], [0.556, 4.402, -11.933], [5.055, 9.0, -11.942], [0.748, 9.014, -11.915], [7.374, 6.011, -11.873], [7.424, 1.523, -11.862], [5.099, 4.417, -11.864], [2.808, 6.046, -11.823], [1.928, 2.402, -10.974], [5.338, 2.116, -10.381], [0.552, 6.62, -10.374], [5.702, 7.064, -10.226], [2.996, 8.523, -10.18], [7.835, 3.867, -9.892], [8.569, 0.505, -9.398], [3.932, 4.827, -9.321], [6.611, 8.985, -7.755], [6.43, 4.462, -7.765], [1.964, 0.007, -7.828], [1.945, 4.496, -7.739], [6.75, 6.751, -6.324], [6.75, 2.25, -6.324], [2.25, 6.751, -6.324], [2.25, 2.25, -6.324], [0.0, 6.751, -4.631], [0.0, 2.25, -4.631], [4.5, 6.751, -4.631], [4.5, 2.25, -4.631], [0.0, 0.0, -2.94], [0.0, 4.501, -2.94], [4.5, 0.0, -2.94], [4.5, 4.501, -2.94], [6.75, 9.002, -1.47], [6.75, 4.501, -1.47], [2.25, 0.0, -1.47], [2.25, 4.501, -1.47], [6.75, 6.751, 0.0], [6.75, 2.25, 0.0], [2.25, 6.751, 0.0], [2.25, 2.25, 0.0], [0.0, 6.751, 1.693], [0.0, 2.25, 1.693], [4.5, 6.751, 1.693], [4.5, 2.25, 1.693], [0.0, 0.0, 3.384], [0.0, 4.501, 3.384], [4.5, 0.0, 3.384], [4.5, 4.501, 3.384], [6.75, 9.002, 4.854], [6.75, 4.501, 4.854], [2.25, 0.0, 4.854], [2.25, 4.501, 4.854], [6.75, 6.751, 6.324], [6.75, 2.25, 6.324], [2.25, 6.751, 6.324], [2.25, 2.25, 6.324], [-0.012, 6.687, 8.011], [-0.008, 2.184, 8.014], [4.493, 6.688, 8.011], [4.488, 2.183, 8.016], [-0.024, 8.912, 9.702], [4.378, 8.911, 9.701], [8.867, 4.413, 9.695], [4.484, 4.415, 9.7], [2.172, 4.719, 11.108], [6.676, 0.157, 11.137], [2.178, 0.182, 11.162], [6.678, 4.684, 11.163], [6.658, 2.556, 12.579], [2.148, 7.1, 12.651], [2.145, 3.625, 13.445], [6.655, 8.176, 13.542], [0.115, 1.061, 13.858], [4.572, 5.574, 13.918], [4.171, 1.052, 13.857], [8.696, 5.562, 13.921], [6.65, 1.759, 15.255], [2.163, 6.238, 15.287], [8.911, 3.353, 15.416], [4.431, 7.889, 15.404], [2.151, 1.764, 15.405], [8.904, 7.879, 15.414], [4.395, 3.357, 15.418], [6.644, 6.229, 15.439], [2.15, 8.477, 16.68], [6.65, 8.528, 16.717], [4.384, 5.559, 16.793], [8.882, 1.07, 16.836], [6.653, 3.986, 16.788], [2.146, 4.02, 16.793], [8.915, 5.563, 16.79], [4.42, 1.075, 16.833], [8.903, 7.805, 18.18], [6.644, 6.292, 18.175], [2.152, 1.795, 18.184], [4.398, 7.808, 18.174], [8.9, 3.305, 18.176], [4.397, 3.309, 18.18], [6.645, 1.791, 18.21], [2.147, 6.295, 18.199], [8.896, 5.562, 19.557], [4.398, 5.568, 19.55], [8.898, 1.045, 19.53], [4.394, 1.049, 19.535], [2.151, 8.531, 19.524], [6.644, 8.527, 19.526], [2.147, 4.042, 19.524], [6.647, 4.043, 19.516], [8.9, 7.811, 20.946], [4.388, 7.817, 20.952], [2.142, 6.296, 20.957], [6.64, 6.292, 20.948], [2.143, 1.774, 20.95], [6.649, 1.776, 20.943], [8.899, 3.291, 20.951], [4.395, 3.302, 20.957], [8.896, 1.044, 22.363], [4.395, 1.06, 22.365], [8.893, 5.548, 22.361], [4.389, 5.56, 22.367], [2.139, 4.028, 22.34], [6.647, 4.033, 22.332], [2.145, 8.544, 22.386], [6.649, 8.542, 22.367]]}}], "notes_on_the_results": {"notes": ["in cells 1 and 2 the two interfaces together are rich in the semiconductor's anions, as the search could choose among a face's endings and add atoms; a real contact with fewer to draw on could have another barrier", "the search could add or remove atoms at the chemical potentials given, as if from a reservoir, and the interface energy includes what that gained; had the two crystals been their only source, with pure elements left over or the alloy's proportions shifted, the same cells would give 2.08 J/m², or less if those elements reacted in turn", "along (001) this ordered alloy is a stack of pure planes, and the search tried only three of each face's four endings, so which parent compound's layer meets the contact, and a surplus of up to a plane, may come from that limit or from only a slight preference"]}, "run_times": ["structure search with the learned potential PET-MAD, 2 runs (139 to 180 atoms): 809 to 1,136 s each on 16 vCPUs (AMD EPYC, Intel Xeon).", "r²SCAN relaxation in our DFT code (180 atoms): 653 s on 60 vCPUs (Intel Xeon).", "r²SCAN single point in our DFT code (180 atoms): 1,042 s on 60 vCPUs (AMD EPYC).", "r²SCAN relaxation in our DFT code (139 atoms): 742 s on 16 vCPUs (AMD EPYC).", "r²SCAN single point in our DFT code (139 atoms): 208 s on 60 vCPUs (AMD EPYC)."]}